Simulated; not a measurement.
{"formula": "ScCo5Ga7", "space_group": "Imm2", "property": "orbital make-up of the electronic states", "method": {"name": "r²SCAN, with Löwdin's projections of the states", "program": "our DFT code", "known_error": "In our tests on 61 crystals, our DFT code and VASP agreed within 0.05 eV on a centre and 1 point on a share nine times in ten, but another choice of orbitals often changes a share by 10 to 60% of itself, and typically moves a centre by 0.1 eV, or by 0.3 for an early metal's d and 0.7 for a metal's p."}, "notes": ["Our DFT code projects the states on free atoms' orbitals, made orthogonal by Löwdin's method, and our own script averages over energy, so counts and shares are approximate.", "A shell's centre is the mean energy of the middle 80% of its filled states, over all its element's atoms, and its marks are the means around their 10% and 90% points. Its count includes its share of the bonds, so a formally empty shell has one too.", "Energies are from the Fermi level, and states are counted down to −12 eV, or −17 for Sc 3d, Ga 4s and Ga 4p. A shell may have gaps between its marks, so its centre is a mean and needn't be a level. Weight in a distant band can pull a mark far out, and the centre too.", "Densities of states are of both spins, and are converged to about 5%, except beside narrow peaks and in dips. Those at the Fermi level are averaged over about 0.1 eV, so beside a steep edge they take in its tail.", "The rest of the states lies in shells that aren't named, such as most elements' outer s, or in no orbital, as between the atoms. Most metals' empty p shells aren't projected on, so their neighbours' counts and shares take in part of that weight.", "The d shell of Sc is wide enough to take in part of the neighbours' states, so its weight in the filled states and at the Fermi level can be too high.", "The remaining notes are on the crystal's structure and ground state.", "r²SCAN puts the magnetic metals Cr, Fe and Co too low in energy beside many of their compounds, so one that has been made can seem unstable, most of all where that element is among its competing phases.", "r²SCAN can give a metal moments that are too large, or that the real one lacks, and can choose the wrong order."], "structure": {"cell": {"a": 4.891, "b": 8.593, "c": 8.388}, "sites": [["Sc", "2a", 0, 0, 0], ["Co", "2b", 0, 0.5, 0.2728], ["Co", "8e", 0.2448, 0.2567, 0.7523], ["Ga", "2a", 0, 0, 0.3512], ["Ga", "2a", 0, 0, 0.6676], ["Ga", "2b", 0, 0.5, 0.7311], ["Ga", "4d", 0, 0.3068, 0.4922], ["Ga", "4d", 0, 0.3422, 0.0162]], "relaxed_in": "r²SCAN", "starting_structure": "a calculated one from the Alexandria database"}, "values": {"filled_shells": {"Sc 3d": {"electrons_per_atom": 1.9, "centre_eV": -2.27, "lower_mark_eV": -6.4, "upper_mark_eV": -0.4}, "Co 3d": {"electrons_per_atom": 7.9, "centre_eV": -2.35, "lower_mark_eV": -4.2, "upper_mark_eV": -0.7}, "Ga 4s": {"electrons_per_atom": 1.1, "centre_eV": -7.03, "lower_mark_eV": -10.7, "upper_mark_eV": -2.7}, "Ga 4p": {"electrons_per_atom": 2.3, "centre_eV": -4.2, "lower_mark_eV": -9.0, "upper_mark_eV": -1.0}}, "states_at_the_fermi_level_per_eV_per_atom": 0.45, "mean_states_per_eV_per_atom_in_ranges_from_the_fermi_level": {"−1.5 to 0 eV": 0.71, "−0.3 to 0 eV": 0.52, "0 to 0.3 eV": 0.5, "0 to 1.5 eV": 0.55}, "shares_at_the_fermi_level_percent": {"Co 3d": 63, "Ga 4p": 20, "Sc 3d": 9, "Ga 4s": 4, "the rest": 4}, "states_at_the_fermi_level_per_eV_per_atom_of_its_element": {"Sc 3d": 0.53, "Co 3d": 0.74, "Ga 4s": 0.034, "Ga 4p": 0.17}}, "ground_state": {"method": "r²SCAN", "program": "our DFT code", "energy_above_hull_meV_per_atom": 44, "magnetic_order": "ferromagnetic"}, "notes_on_the_results": {"notes": ["Within 1.5 eV of the Fermi level the density of states, per eV and atom and averaged over about 0.1 eV, is highest (1.02) at the lower end of that range. Within 1.5 eV of the Fermi level it is lowest (0.39) at +1.40 eV."]}, "run_times": {"this_property": ["Our DFT code, r²SCAN single point with density of states (13 atoms, 8×8×8 k-mesh, 16×16×16 k-mesh for the density of states, spin-polarised): 4.8 min on 16 vCPUs (AMD EPYC)."]}}